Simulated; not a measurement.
{"formula": "RbKF2", "space_group": "R-3m", "property": "Bader charges", "method": {"name": "r²SCAN, with Bader's analysis of the density", "program": "our DFT code", "known_error": "In our tests on over 100 crystals, our DFT code's and VASP's mean charges of an element differed by 0.01 e in the median, and by about 0.3 e at most, in perchlorates, where our DFT code's match a calculation with all the electrons."}, "notes": ["A Bader charge is not an oxidation state: in a salt it's usually smaller, and in an alloy it also counts how the atoms share the space.", "Our own script averages the atoms' charges, and gives any maximum of the density on a bond between two like atoms of a non-metal or metalloid to those atoms.", "The remaining notes are on the crystal's structure and ground state.", "The gap of a halide in r²SCAN is typically 25 to 35% too narrow, by our tests."], "structure": {"cell": {"a": 3.867, "c": 19.02}, "sites": [["Rb", "3a", 0, 0, 0], ["K", "3b", 0, 0, 0.5], ["F", "6c", 0, 0, 0.2451]], "relaxed_in": "r²SCAN", "starting_structure": "a calculated one from the Alexandria database"}, "values": {"mean_charges_e": {"Rb": 0.88, "K": 0.88, "F": -0.88}, "mean_basin_volumes_Å3": {"Rb": 25.8, "K": 19.9, "F": 18.2}}, "ground_state": {"method": "r²SCAN", "program": "our DFT code", "energy_above_hull_meV_per_atom": 5, "magnetic_order": "none"}, "run_times": {"this_property": ["Our DFT code, r²SCAN single point with Bader charges (4 atoms, 500 k-points): 5 s on 4 vCPUs (Intel Xeon)."]}}